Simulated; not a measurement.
{"formula": "Rb2AgVS4", "space_group": "Fddd", "property": "Bader charges", "method": {"name": "r²SCAN+rVV10, with Bader's analysis of the density", "program": "our DFT code", "known_error": "In our tests on over 100 crystals, our DFT code's and VASP's mean charges of an element differed by 0.01 e in the median, and by about 0.3 e at most, in perchlorates, where our DFT code's match a calculation with all the electrons."}, "notes": ["A Bader charge is not an oxidation state: in a salt it's usually smaller, and in an alloy it also counts how the atoms share the space.", "Our own script averages the atoms' charges, and gives any maximum of the density on a bond between two like atoms of a non-metal or metalloid to those atoms.", "The remaining notes are on the crystal's structure and ground state.", "r²SCAN+rVV10 puts Cu's and Ag's filled d levels too high, so such a compound's gap is typically 0.6 to 1.1 eV too narrow, and can close."], "values": {"mean_charges_e": {"Rb": 0.83, "Ag": 0.36, "V": 1.58, "S": -0.9}, "mean_basin_volumes_Å3": {"Rb": 27.8, "Ag": 21.7, "V": 9.5, "S": 33.2}}, "structure": {"origin_choice": 2, "cell": {"a": 5.784, "b": 13.261, "c": 22.892}, "sites": [["Rb", "16g", 0.125, 0.125, 0.4439], ["Ag", "8a", 0.125, 0.125, 0.125], ["V", "8b", 0.125, 0.125, 0.625], ["S", "32h", 0.0796, 0.2773, 0.9309]], "relaxed_in": "r²SCAN+rVV10", "starting_structure": "a measured one from the Crystallography Open Database"}, "ground_state": {"method": "r²SCAN+rVV10", "program": "our DFT code", "energy_above_hull_meV_per_atom": 0, "magnetic_order": "none"}, "run_times": {"this_property": ["Our DFT code, r²SCAN+rVV10 single point with Bader charges (16 atoms, 120 k-points): 15 s on 16 vCPUs (AMD EPYC)."]}}